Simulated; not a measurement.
{"formula": "TiPt2Ga2", "space_group": "Pmmn", "property": "relaxed structure and formation energy", "method": {"name": "r²SCAN", "program": "our DFT code", "known_error": "On alloys and other crystals with few anions or none in our tests, it missed measured formation enthalpies by 0.05 eV per atom and volumes by 1.5% on average. Its competing phases and elements may have used any of our builds. Put on one zero, their energies agreed within 0.13 meV per atom in nine of ten, but about one magnetic run in fifty ended in another state."}, "notes": ["A learned potential took the relaxation's first steps, and DFT finished it. No distortion of lower symmetry was looked for, except any that an order of spins or orbitals brings, so the crystal may be unstable against one.", "The values with spin–orbit coupling rest on a further run, with no atom moved. All the others leave it out. In our tests on six compounds, our DFT code and VASP differed by 0.01 eV per atom on average in the coupling's effect on the formation energy.", "The hull is built from a list of measured and predicted phases of these elements, in the same method. Most of those were relaxed by a learned potential and then loosely by DFT, which in a few left the potential's cell as it was.", "In our tests the cohesive energies of 22 transition metals missed by 0.4 eV per atom on average, and a compound carries its elements' errors in proportion.", "The states at the Fermi level are averaged over about 0.1 eV.", "A label such as Pt1 counts that element's sites, in the structure's order.", "The formation energy is relative to ω-Ti (lower in r²SCAN than its usual form), fcc Pt and α-Ga.", "Our list of phases has no other structure of this formula, so none was compared."], "values": {"formation_energy_eV_per_atom": -0.79, "energy_above_hull_meV_per_atom": 39, "cohesive_energy_eV_per_atom": 5.13, "band_gap_eV": 0.0, "states_at_fermi_level_per_eV_per_atom": 0.47, "unenhanced_sommerfeld_coefficient_mJ_per_K2_per_mol_of_atoms": 1.12, "density_g_per_cm3": 11.48, "volume_Å3_per_atom": 16.7, "magnetic_order": "none", "formation_energy_with_spin_orbit_eV_per_atom": -0.776, "band_gap_with_spin_orbit_eV": 0.0, "states_at_fermi_level_with_spin_orbit_per_eV_per_atom": 0.5, "dimensions_of_bonding": 3, "is_polar": false, "nearest_neighbours_Å": {"Ti–Pt": 2.56, "Pt–Ga": 2.57}, "neighbours": {"Ti": "6 Pt (2 at 2.56, 2 at 2.59 and 2 at 2.87 Å) and 5 Ga (1 at 2.94 and 4 at 3.01 Å)", "Pt1": "2 Ti at 2.56 Å and 6 Ga (4 at 2.57 and 2 at 2.62 Å)", "Pt2": "4 Ga (2 at 2.58 and 2 at 2.85 Å), 4 Ti (2 at 2.59 and 2 at 2.87 Å) and 4 Pt at 3.04 Å", "Ga1": "4 Pt (2 at 2.57 and 2 at 2.62 Å), 5 Ga (1 at 2.90 and 4 at 3.01 Å) and 1 Ti at 2.94 Å", "Ga2": "6 Pt (2 at 2.57, 2 at 2.58 and 2 at 2.85 Å), 1 Ga at 2.90 Å and 4 Ti at 3.01 Å"}, "lowest_mixture_of_other_formulas": [{"formula": "TiPtGa", "space_group": "P-62c", "share_of_atoms": 0.6, "formation_energy_eV_per_atom": -0.909, "structure_is_by_analogy": true}, {"formula": "PtGa", "space_group": "P6_3/mmc", "share_of_atoms": 0.4, "formation_energy_eV_per_atom": -0.708, "structure_is_from": "Alexandria"}], "energy_above_that_mixture_meV_per_atom": 39}, "structure": {"origin_choice": 2, "cell": {"a": 4.251, "b": 4.265, "c": 9.211}, "sites": [["Ti", "2a", 0.25, 0.25, 0.1846], ["Pt", "2b", 0.25, 0.75, 0.3387], ["Pt", "2b", 0.25, 0.75, 0.9756], ["Ga", "2a", 0.25, 0.25, 0.5035], ["Ga", "2a", 0.25, 0.25, 0.8186]], "relaxed_in": "r²SCAN", "before_relaxation": {"source": "a calculated one from the Alexandria database", "space_group": "Pmmn", "origin_choice": 2, "cell": {"a": 4.276, "b": 4.306, "c": 9.299}, "sites": [["Ti", "2a", 0.25, 0.25, 0.1845], ["Pt", "2b", 0.25, 0.75, 0.3387], ["Pt", "2b", 0.25, 0.75, 0.9758], ["Ga", "2a", 0.25, 0.25, 0.5018], ["Ga", "2a", 0.25, 0.25, 0.8197]]}}, "notes_on_the_results": {"notes": ["No lower state came from starting with parallel or opposed spins."]}, "run_times": {"relaxation_and_ground_state": ["The learned potential PET-MAD, first guess at the structure, which DFT may not use (10 atoms): 14 s on 4 vCPUs (AMD EPYC).", "Our DFT code, r²SCAN single point, 9 runs (10 atoms): from 12 s (196 k-points, light settings) to 33 s (196 k-points, spin-polarised, light settings) on 4 vCPUs (AMD EPYC), summing to 2.8 min.", "Our DFT code, r²SCAN single point, 4 runs (20 atoms, spin-polarised, light settings): from 15 s (98 k-points) to 20 s (96 k-points) on 16 vCPUs (AMD EPYC), summing to 73 s.", "Our DFT code, r²SCAN relaxation (10 atoms, 252 k-points, 7 steps): 16 s on 16 vCPUs (AMD EPYC).", "Our DFT code, r²SCAN single point with band energies (10 atoms, 294 k-points, bands at 246 k-points): 11 s on 16 vCPUs (AMD EPYC).", "Our DFT code, r²SCAN single point with density of states (10 atoms, 120 k-points, 960-point k-mesh for the density of states): 10 s on 16 vCPUs (AMD EPYC).", "Our DFT code, r²SCAN+SOC single point with density of states (10 atoms, 120 k-points, 960-point k-mesh for the density of states): 23 s on 16 vCPUs (AMD EPYC).", "Together these used 48 vCPU-minutes."]}}